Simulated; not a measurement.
{"material": "amorphous SiO₂/largely crystalline HfO₂ with an oxide layer of 50% Li and 50% Sn, at 3.6×10¹⁴ cations/cm²", "family": "thinner and thicker dipole layers between amorphous silica and largely crystalline hafnia", "design": {"dopant": "Sn", "codopant": "Li", "share": 50, "cations": 4}, "added_cations_1e14_per_cm2": {"Li": 1.81, "Sn": 1.81}, "method": "Learned potentials made this structure. NEP89 quenched the two films, and PET-MAD relaxed them, and then, with every mass set to 25 u, melted the middle of the stack at 5000 K, held it at 3200 K for 4.5 ps, cooled it to 1400 K in 9 ps and then to 100 K, and relaxed it. r²SCAN at 500 eV (PAW, Γ point, dipole correction) then relaxed it for up to 12 steps, towards 0.12 eV/Å. Atoms tagged 0 stayed where the potentials put them, and those tagged 2 moved as one body. The undoped stacks' and crystalline oxides' values were calculated beforehand in the DFT code, with the same PAW files. A threshold shift is the vacuum step of a blank, which is the same stack with a layer of HfO₂, less this stack's. The blank's layer has as many cations as this one. What HSE06 adds to the blank is taken from a blank with eight. No cell was tested for whether bonds still join the silica to the hafnia.", "check_against_measurements": "At this dose the method failed its check. With La, Al and Y, mean shifts from the blank were 0.165 V off, where predicting no shift gives 0.166, though the three came out in the measured order. From the stack with no layer, which wasn't the check's zero, they were 0.05 V off. The measured values were interpolated or scaled from other doses, and the other elements and quantities are unchecked at this one. No measured shift was compared for Li. No measured shift was compared for Sn.", "limits": "There is no silicon channel, gate metal or fixed charge, and the layer was put at the interface by hand. The potentials have no explicit long-range electrostatics. PET-MAD's energies favour large dipoles more than r²SCAN's do, so it probably exaggerates differences between layers. The slab's free faces can set its gap. The melt's height is fixed by an assumed volume for each oxide, which the added thickness mostly repeats.", "note": "This is one small glass. Its step scatters from glass to glass by 0.6 to 1.2 V, depending on the layer, so only the mean of many is a prediction. A state's shares are as the DFT code divides it among the atoms, and another division would give other shares.", "zero_of_the_shifts": "The blank only adds HfO₂ to HfO₂, which should shift nothing, yet its vacuum step lies 0.21 ± 0.05 V from that of the stack with no layer, for an unknown cause. So the zero of these shifts is unsure by about that much, and those from the blank were mostly more negative than the measured ones.", "threshold_shift_of_all_cells_V": {"mean": -0.306, "standard_error": 0.077, "cells": 124, "mean_from_the_stack_with_no_layer": -0.094}, "r2SCAN": {"vacuum_step_hafnia_less_silica_eV": -0.783, "slab_gap_eV": 3.433, "highest_filled_state_shares": {"O": 0.95, "Si": 0.0, "Hf": 0.04, "Sn": 0.0, "Li": 0.0}, "lowest_empty_state_shares": {"O": 0.53, "Si": 0.0, "Hf": 0.16, "Sn": 0.31, "Li": 0.0}, "threshold_shift_V": -1.092, "largest_force_left_eV_per_angstrom": 1.668, "dopants": {"Li": {"effective_coordination_number": 3.79, "oxygen_bond_angstrom": 1.953, "share_of_its_oxygens_on_Si": 0.86, "share_of_its_oxygens_on_Hf": 0.57}, "Sn": {"effective_coordination_number": 4.87, "oxygen_bond_angstrom": 2.001, "share_of_its_oxygens_on_Si": 0.3, "share_of_its_oxygens_on_Hf": 0.8}}, "Si_O_Si_bridges": 44, "oxygens_on_one_Si": 8, "O_O_bonds": 0}, "structure_from_the_learned_potentials": {"cell_angstrom": [10.5, 10.5, 27.0], "elements": "O Si Si Si O O O Si O O O Si Si O Si O Si Si Si O Si O O Si O O O Si Si O O O O O Si O O Si O O Si O O O O Si O O Si O O O O Si O Si O O O Si Si O O Si O O O O O O O O Hf O O Hf O O O O Hf O O Hf Hf O Hf O O O Hf O Hf O O O O O Hf O Hf O O O Hf O O Hf O O Hf Hf O O Hf O O O O Hf Hf O O O O Hf O Hf O O Hf O O O Hf O O O Hf O Hf O O Hf Sn O O O O O Li Li Sn", "tags": "111000111110010001101110010110011100010110000011001010110000011100100001212122111212211222111112212121112212111121222211221111222212112222221121111111111", "positions_angstrom": [[1.082, 1.758, 12.32], [5.38, 4.929, 10.543], [6.565, 7.139, 9.135], [1.159, 3.825, 5.849], [6.919, 7.622, 5.865], [6.469, 1.469, 6.086], [9.985, 4.241, 9.819], [8.742, 3.719, 10.778], [2.634, 10.235, 12.752], [7.458, 0.596, 11.047], [7.772, 7.139, 12.716], [8.874, 3.632, 6.174], [10.361, 4.846, 8.35], [3.407, 2.384, 13.13], [3.841, 4.795, 5.653], [1.033, 4.197, 7.436], [7.846, 0.888, 6.763], [7.124, 1.365, 9.692], [4.204, 0.229, 9.822], [4.77, 3.497, 5.254], [8.101, 5.641, 13.254], [10.246, 0.694, 10.315], [2.632, 7.682, 12.01], [8.081, 8.376, 6.748], [1.217, 0.791, 8.086], [8.269, 4.833, 11.831], [1.856, 8.238, 7.266], [6.475, 7.963, 12.212], [0.687, 10.33, 9.334], [8.982, 2.022, 6.468], [10.392, 9.069, 8.718], [6.94, 5.165, 14.303], [6.459, 7.993, 10.551], [9.514, 5.53, 14.04], [2.26, 1.358, 6.983], [3.602, 4.779, 7.252], [3.718, 9.927, 8.476], [10.125, 1.253, 11.841], [2.317, 4.683, 5.06], [7.634, 2.922, 9.845], [2.611, 1.287, 12.279], [7.567, 8.204, 8.308], [1.594, 2.268, 5.834], [10.159, 4.002, 5.223], [4.715, 6.122, 5.331], [6.066, 3.047, 6.137], [5.668, 4.047, 11.819], [5.496, 1.144, 9.532], [0.318, 7.854, 7.742], [0.245, 6.421, 8.516], [1.754, 9.594, 10.334], [8.157, 9.908, 6.207], [4.278, 9.505, 10.896], [4.162, 3.597, 8.194], [9.253, 2.594, 11.821], [3.83, 6.586, 12.187], [7.372, 3.883, 5.613], [3.384, 2.216, 7.795], [7.768, 0.681, 8.349], [3.17, 9.232, 7.1], [5.41, 7.195, 6.341], [4.295, 3.916, 9.737], [6.667, 5.598, 9.757], [2.796, 9.186, 11.517], [5.585, 6.609, 7.856], [2.811, 0.039, 6.207], [3.259, 1.321, 10.722], [9.612, 7.793, 6.621], [8.996, 4.578, 7.497], [4.389, 8.449, 6.409], [5.712, 3.369, 7.709], [5.128, 7.291, 12.847], [4.338, 10.483, 21.511], [4.723, 7.028, 16.244], [5.81, 10.484, 20.126], [3.463, 0.051, 17.744], [3.045, 8.74, 21.883], [8.33, 6.982, 19.932], [7.295, 7.118, 16.298], [9.657, 8.823, 18.212], [3.071, 3.993, 14.419], [8.334, 3.483, 19.933], [1.982, 8.438, 18.118], [4.338, 3.484, 21.514], [6.922, 5.236, 20.418], [4.473, 8.743, 18.124], [0.01, 5.33, 15.693], [5.805, 6.984, 20.124], [0.239, 1.733, 21.934], [0.238, 8.735, 21.936], [6.109, 1.582, 16.294], [10.229, 7.322, 16.192], [8.565, 3.53, 17.79], [7.148, 1.633, 18.211], [9.638, 5.3, 17.625], [3.085, 10.484, 19.925], [5.486, 8.732, 21.939], [1.885, 5.373, 15.296], [9.59, 3.483, 21.514], [4.784, 10.385, 16.185], [1.672, 5.238, 20.412], [1.95, 1.767, 18.318], [10.008, 3.33, 16.132], [7.261, 10.388, 16.265], [1.675, 1.735, 20.411], [0.554, 6.987, 20.121], [7.212, 5.316, 18.225], [6.925, 1.734, 20.419], [6.562, 1.727, 14.237], [9.7, 1.793, 18.15], [5.902, 8.708, 16.675], [8.604, 7.047, 17.822], [5.81, 3.484, 20.127], [2.071, 5.27, 18.244], [1.674, 8.736, 20.409], [0.559, 10.485, 20.12], [0.237, 5.235, 21.936], [5.483, 5.235, 21.94], [4.328, 6.173, 10.705], [3.246, 3.539, 17.776], [9.588, 6.984, 21.514], [8.336, 10.478, 19.933], [2.249, 2.901, 16.06], [1.953, 10.458, 16.407], [4.723, 3.954, 15.423], [8.532, 0.052, 17.846], [3.083, 3.486, 19.93], [9.593, 10.481, 21.513], [8.296, 5.236, 21.887], [8.299, 1.736, 21.888], [0.652, 1.732, 16.706], [3.043, 5.24, 21.883], [7.146, 8.762, 18.302], [4.582, 5.069, 17.822], [6.924, 8.734, 20.417], [3.078, 6.993, 19.927], [0.558, 3.486, 20.121], [3.046, 1.737, 21.882], [4.335, 6.986, 21.512], [5.487, 1.734, 21.939], [3.45, 6.825, 17.875], [7.091, 3.447, 16.439], [8.296, 8.733, 21.89], [6.117, 5.328, 16.265], [7.483, 0.521, 13.01], [9.957, 0.086, 16.275], [6.518, 9.356, 13.038], [3.305, 5.328, 12.998], [4.491, 1.894, 17.646], [9.455, 0.306, 12.98], [4.346, 2.864, 11.379], [6.116, 3.61, 13.576], [0.587, 8.981, 16.79]]}, "structure_after_r2SCAN": {"cell_angstrom": [10.5, 10.5, 27.0], "elements": "O Si Si Si O O O Si O O O Si Si O Si O Si Si Si O Si O O Si O O O Si Si O O O O O Si O O Si O O Si O O O O Si O O Si O O O O Si O Si O O O Si Si O O Si O O O O O O O O Hf O O Hf O O O O Hf O O Hf Hf O Hf O O O Hf O Hf O O O O O Hf O Hf O O O Hf O O Hf O O Hf Hf O O Hf O O O O Hf Hf O O O O Hf O Hf O O Hf O O O Hf O O O Hf O Hf O O Hf Sn O O O O O Li Li Sn", "tags": "111000111110010001101110010110011100010110000011001010110000011100100001212122111212211222111112212121112212111121222211221111222212112222221121111111111", "positions_angstrom": [[1.165, 1.962, 12.226], [5.274, 5.042, 10.505], [6.533, 7.174, 9.119], [1.159, 3.825, 5.849], [6.919, 7.622, 5.865], [6.469, 1.469, 6.086], [10.124, 4.056, 9.74], [8.87, 3.614, 10.69], [2.588, 10.41, 12.661], [7.574, 0.322, 11.033], [7.962, 7.251, 12.324], [8.874, 3.632, 6.174], [10.361, 4.846, 8.35], [3.697, 2.397, 12.772], [3.841, 4.795, 5.653], [1.033, 4.197, 7.436], [7.846, 0.888, 6.763], [7.209, 1.224, 9.774], [4.216, 0.249, 9.779], [4.77, 3.497, 5.254], [8.588, 5.834, 12.861], [10.309, 0.82, 10.251], [2.604, 7.851, 12.005], [8.081, 8.376, 6.748], [1.217, 0.791, 8.086], [8.43, 4.901, 11.524], [1.856, 8.238, 7.266], [6.496, 7.914, 12.106], [0.669, 10.354, 9.306], [8.982, 2.022, 6.468], [10.392, 9.069, 8.718], [7.445, 5.273, 13.837], [6.373, 8.097, 10.469], [10.103, 5.785, 13.439], [2.26, 1.358, 6.983], [3.602, 4.779, 7.252], [3.718, 9.927, 8.476], [10.239, 1.305, 11.8], [2.317, 4.683, 5.06], [7.661, 2.803, 9.92], [2.663, 1.427, 12.079], [7.567, 8.204, 8.308], [1.594, 2.268, 5.834], [10.159, 4.002, 5.223], [4.715, 6.122, 5.331], [6.066, 3.047, 6.137], [5.501, 4.282, 11.9], [5.548, 1.163, 9.658], [0.318, 7.854, 7.742], [0.245, 6.421, 8.516], [1.733, 9.608, 10.285], [8.157, 9.908, 6.207], [4.279, 9.589, 10.914], [4.162, 3.597, 8.194], [9.274, 2.584, 11.87], [3.704, 6.694, 11.947], [7.372, 3.883, 5.613], [3.384, 2.216, 7.795], [7.768, 0.681, 8.349], [3.17, 9.232, 7.1], [5.41, 7.195, 6.341], [4.342, 3.894, 9.747], [6.613, 5.654, 9.795], [2.769, 9.326, 11.48], [5.585, 6.609, 7.856], [2.811, 0.039, 6.207], [3.186, 1.338, 10.504], [9.612, 7.793, 6.621], [8.996, 4.578, 7.497], [4.389, 8.449, 6.409], [5.712, 3.369, 7.709], [5.121, 7.166, 12.615], [4.948, 10.681, 20.636], [5.425, 7.147, 15.408], [6.42, 10.682, 19.251], [4.049, 0.18, 16.93], [3.655, 8.938, 21.008], [8.94, 7.18, 19.056], [7.964, 7.332, 15.481], [10.284, 9.074, 17.315], [3.904, 4.159, 13.777], [8.943, 3.681, 19.058], [2.58, 8.735, 17.279], [4.948, 3.682, 20.638], [7.532, 5.434, 19.542], [5.039, 8.873, 17.141], [0.876, 5.594, 14.998], [6.415, 7.182, 19.249], [0.849, 1.931, 21.059], [0.848, 8.933, 21.061], [6.546, 1.968, 15.656], [10.977, 7.563, 15.322], [9.316, 3.81, 16.96], [7.67, 1.707, 17.381], [10.331, 5.605, 16.766], [3.694, 10.682, 19.05], [6.096, 8.93, 21.064], [2.939, 5.824, 15.08], [10.2, 3.681, 20.639], [5.432, 10.676, 15.438], [2.281, 5.436, 19.537], [2.495, 2.018, 17.431], [10.72, 3.642, 15.343], [7.926, 10.626, 15.204], [2.285, 1.933, 19.535], [1.164, 7.185, 19.246], [7.913, 5.544, 17.417], [7.535, 1.932, 19.544], [6.79, 1.93, 13.578], [10.264, 1.997, 17.248], [6.491, 8.898, 15.717], [9.263, 7.326, 16.973], [6.42, 3.682, 19.252], [2.57, 5.394, 17.472], [2.284, 8.934, 19.534], [1.169, 10.683, 19.245], [0.846, 5.433, 21.061], [6.093, 5.433, 21.064], [4.208, 6.281, 10.467], [3.847, 3.801, 16.944], [10.198, 7.182, 20.638], [8.946, 10.676, 19.058], [2.79, 3.226, 15.176], [2.588, 10.709, 15.529], [5.37, 3.937, 15.099], [9.094, 0.258, 16.939], [3.692, 3.684, 19.054], [10.203, 10.679, 20.638], [8.906, 5.434, 21.012], [8.909, 1.934, 21.013], [1.258, 1.959, 15.849], [3.652, 5.438, 21.008], [7.741, 9.04, 17.368], [5.169, 5.361, 17.211], [7.533, 8.932, 19.542], [3.688, 7.191, 19.052], [1.167, 3.684, 19.246], [3.656, 1.935, 21.007], [4.945, 7.184, 20.637], [6.096, 1.932, 21.064], [3.929, 6.965, 16.867], [7.811, 3.618, 15.735], [8.906, 8.931, 21.014], [6.74, 5.546, 15.714], [7.719, 0.306, 13.052], [10.579, 0.319, 15.414], [6.578, 9.164, 13.205], [2.896, 5.432, 12.505], [4.996, 2.072, 17.009], [9.684, 0.193, 12.816], [4.82, 2.621, 11.185], [6.986, 3.716, 12.934], [1.23, 9.252, 15.914]]}, "run_times": ["melt and quench of 2 cells with the learned potential PET-MAD, 64 runs (153 atoms): 2,410 to 6,810 s each on 4 vCPUs (AMD EPYC, Intel Xeon).", "r²SCAN relaxation, 128 runs (153 atoms): 100 to 807 s each on 16 vCPUs (AMD EPYC, Intel Xeon).", "HSE06 single point, 4 runs (153 atoms): 536 to 932 s each on 16 vCPUs (AMD EPYC, Intel Xeon)."]}